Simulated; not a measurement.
{"formula": "ZrV2P", "space_group": "Cmcm", "property": "electric field gradients and quadrupole couplings", "method": {"name": "r²SCAN", "program": "dft", "known_error": "In our tests on 74 crystals, 83 quadrupole couplings of various elements lay typically 10% from the measured ones, and within 25% four times in five, though small ones can be far off."}, "notes": ["The gradients are for atoms at rest. Vzz is the tensor's principal value of largest size. A coupling is the size of eQVzz/h, for the isotope's tabulated quadrupole moment Q (Stone, IAEA, INDC(NDS)-0833, 2021)."], "caution": "Some of these results are doubtful; see the notes after them.", "structure": {"cell": {"a": 3.38, "b": 9.637, "c": 7.447}, "sites": [["Zr", "4c", 0, 0.0391, 0.25], ["V", "8f", 0, 0.3423, 0.0524], ["P", "4c", 0, 0.7553, 0.25]], "relaxed_in": "r²SCAN", "starting_structure": "a guess, made by putting other elements into a known structure and scaling its cell"}, "values": {"sites": {"Zr": {"Vzz_1e21_V_per_m2": -3.85, "asymmetry": 0.25, "isotope": "91Zr", "quadrupole_coupling_size_MHz": 16.4, "highest_NQR_line_MHz": 4.86}, "V": {"Vzz_1e21_V_per_m2": -2.65, "asymmetry": 0.81, "Vzz_axis": "at 82° to its shortest bond (to P)", "isotope": "51V", "quadrupole_coupling_size_MHz": 3.33, "highest_NQR_line_MHz": 0.662}, "P": {"Vzz_1e21_V_per_m2": 0.63, "asymmetry": 0.54}}}, "ground_state": {"method": "r²SCAN", "program": "dft", "energy_above_hull_meV_per_atom": 45, "magnetic_order": "none"}, "notes_on_the_results": {"notes": ["By Löwdin's projections, V's d orbitals hold 4.03 electrons, and dxy + dx²−y² − (dxz + dyz)/2 − dz² is −0.09, with z along the axis of Vzz. These counts move charge from anions to cations, so they compare only between sites with like neighbours, and to about 0.03 electron. A positive imbalance makes Vzz more positive, but uneven p orbitals, which aren't counted, often outweigh it.", "At Zr and P, a coarser mesh of k-points may change the gradient by up to a quarter, or by 0.04 × 10²¹ V/m² where it is small.", "Where the asymmetry is near 1, Vzz's sign and axis say little."]}, "run_times": {"this_property": ["r²SCAN single point with electric field gradients, 2 runs (8 atoms): 12 s (1,680 k-points) and 19 s (3,456 k-points) on 16 vCPUs (AMD EPYC).", "r²SCAN single point (8 atoms, 750 k-points): 28 s on 4 vCPUs (AMD EPYC).", "Together these used 10 vCPU-minutes."]}}